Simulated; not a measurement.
{"formula": "V4MoSn", "space_group": "P4/mmm", "property": "optical response and colour of a metal", "method": {"name": "r²SCAN", "program": "dft", "known_error": "In our tests on 21 metals, its reflectance near 633 nm missed the measured one by 4 percentage points in the median, but by 19 to 28 in copper, TiN and AuAl₂, and in an earlier test by 38 in VN."}, "notes": ["The spectrum is that of independent particles, without local fields or spin–orbit coupling. The free electrons' damping isn't calculated, but taken as 0.1 eV. The transitions between bands are smeared by 0.1 eV, and their lifetimes, which would smooth peaks and dips, are left out.", "A reflectance is a flat surface's at normal incidence, and the colour is that of its mirror reflection in daylight. They and ε are means over polarisations. The film is free-standing and has that mean ε, and the sunlight is AM1.5G. The sphere is far smaller than the wavelength, and a value for a range is a mean over photon energy. The dip is the lowest clear local minimum from 390 to 750 nm, and its place is only rough.", "These are the figures of the magnetic order that is given, and can change much with that order. The plasma energy and colour can be far off if the moments are false.", "The lowest plasmon is taken as the first energy at which ε₁ rises through zero with an ε₂ under 2, or under 5 if that zero is sharp. The strongest peak of energy loss can lie far higher. Over 8 eV ε₁ often grazes zero, so the plasmon can be many eV wide, and another zero could have counted. Its energy hasn't been tested against measurement.", "The remaining notes are on the crystal's structure and ground state.", "r²SCAN can give a metal moments that are too large, or that the real one lacks, and can choose the wrong order.", "r²SCAN's large moments on V made several metals' volumes over 5% too large in our tests."], "structure": {"cell": {"a": 3.152, "c": 9.176}, "sites": [["V", "2g", 0, 0, 0.3106], ["V", "2h", 0.5, 0.5, 0.1635], ["Mo", "1a", 0, 0, 0], ["Sn", "1d", 0.5, 0.5, 0.5]], "relaxed_in": "r²SCAN", "starting_structure": "a calculated one from the Open Quantum Materials Database"}, "values": {"unscreened_plasma_energy_of_free_electrons_eV": 2.55, "least_unscreened_plasma_energy_over_polarisations_eV": 1.46, "polarisation_of_plasmon_and_onset": "across c", "lowest_plasmon_eV": 20.15, "interband_onset_eV": null, "reflectance_percent": {"450 nm": 55, "550 nm": 58, "633 nm": 60, "650 nm": 60}, "permittivity_at_633_nm": {"ε1": 2.8, "ε2": 33}, "dip_in_reflectance": {"wavelength_nm": 400, "reflectance_percent": 53}, "interband_ε2": {"0.5 eV": 54, "0.75 eV": 51, "1 eV": 43, "1.25 eV": 47, "1.5 eV": 39, "2 eV": 32, "3 eV": 21, "5 eV": 12}, "colour_CIELAB": {"L*": 81, "a*": 1, "b*": 3, "C*": 3}, "sunlight_absorbed_by_an_opaque_piece_percent": 40, "daylight_through_a_10_nm_film_percent": 15, "width_of_hyperbolic_range_eV": 0.0, "absorption_of_a_small_sphere_in_water_um2_per_um3": {"400 to 700 nm": 10, "700 to 1350 nm": 3.1}, "mean_interband_ε2_from_800_to_2500_nm": 46}, "ground_state": {"method": "r²SCAN", "program": "dft", "energy_above_hull_meV_per_atom": 90, "magnetic_order": "antiferromagnetic"}, "notes_on_the_results": {"notes": ["The free electrons' plasma energy is 2.55 eV (3.0 across c and 1.5 along c). The plasmon is given for light polarised across c, where the crystal conducts best. That polarisation's ε₁ first rises through zero at 0.45 eV, but with an ε₂ of 72 that is too damped to count as a plasmon. The lowest zero that is sharp, or has little loss, is the plasmon at 20.15 eV.", "For light polarised across c, the ε₂ of the transitions between bands is already over 1 at 0.3 eV, the lowest energy that is looked at, so no onset is given. A clear window, in which it stays under 1 just above the plasmon, is looked for only where the plasmon lies under 5 eV.", "At 633 nm, by axis, ε is 4.6 + 30i across c and −0.65 + 38i along c. Depending on the polarisation, it reflects 58% across c and 64% along c, a contrast of 6 points.", "The absorption of a small sphere of it in water has no strong, clear peak between 0.5 and 5 eV, but rises to 38 μm² per μm³ by 5 eV. The sphere's plasmon needs ε₁ near −3.5 and a small ε₂.", "From 1.79 eV to 2.52 eV, ε₁ is negative for one polarisation and positive for another, and that is the widest of several such stretches. But to count as hyperbolic it has to be larger in size than ε₂ in both, and no such range is 0.05 eV wide. Within that stretch it comes nearest at 2.12 eV, where ε is 4.2 + 27i across c and −7.6 + 35i along c."]}, "run_times": {"this_property": ["r²SCAN single point with independent-particle optics (12 atoms, 486 k-points, 187 bands, k·p interpolation between the k-points, spin-polarised): 99 s on 16 vCPUs (AMD EPYC)."]}}